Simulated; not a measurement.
{"formula": "Th2O(PO4)2", "space_group": "Cmce", "property": "band gap", "method": {"name": "HSE06, without phonons or spin–orbit coupling, but for the values that name the coupling", "program": "dft"}, "notes": ["The change that spin–orbit coupling makes to the gap is from HSE06 made self-consistent with it."], "structure": {"cell": {"a": 7.219, "b": 9.266, "c": 12.915}, "sites": [["Th", "8f", 0, 0.2072, 0.0725], ["P", "8f", 0, 0.1104, 0.3595], ["O", "4a", 0, 0, 0], ["O", "8f", 0, 0.0519, 0.6236], ["O", "8f", 0, 0.1462, 0.2448], ["O", "16g", 0.167, 0.1822, 0.416]], "relaxed_in": "r²SCAN", "starting_structure": "a calculated one from the Materials Project"}, "values": {"band_gap_eV": 6.95, "gap_type": "direct", "valence_top_at": "Γ", "conduction_bottom_at": "Γ", "least_direct_gap_eV": 6.95, "band_gap_with_spin_orbit_eV": 6.83, "least_direct_gap_with_spin_orbit_eV": 6.83}, "ground_state": {"method": "r²SCAN", "program": "dft", "energy_above_hull_meV_per_atom": 9, "band_gap_eV": 5.76, "band_gap_with_spin_orbit_eV": 5.66, "magnetic_order": "none"}, "notes_on_the_results": {"on_the_method": {"known_error": "In our tests on 19 crystals other than halides to which it gave over 6 eV, HSE06 missed the measured gap, mostly an edge of absorption, by 0.65 eV on average, and was usually too narrow."}}, "run_times": {"this_property": ["HSE06 single point with band energies (26 atoms, 16 k-points, bands at 3 k-points): 27 s on 16 vCPUs (AMD EPYC).", "HSE06 single point (26 atoms, 16 k-points): 24 s on 16 vCPUs (AMD EPYC).", "HSE06+SOC single point (26 atoms, 16 k-points): 2.6 min on 16 vCPUs (AMD EPYC).", "Together these used 55 vCPU-minutes."]}}